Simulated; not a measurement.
{"formula": "C14H14N2O4Zn", "space_group": "P-1", "property": "band gap", "method": {"name": "HSE06, without phonons or spin–orbit coupling, but for the values that name the coupling", "program": "dft", "known_error": "In our tests on 150 semiconductors to which it gave 1 to 4 eV, HSE06 missed the measured gap by 0.3 eV on average, and was up to about 1 eV too narrow in ionic ones."}, "notes": ["Coordinates of k are in the reciprocal axes of the conventional cell."], "values": {"band_gap_eV": 3.76, "gap_type": "indirect", "valence_top_at": "zone-boundary point k = (0.5, −0.5, 0.5)", "conduction_bottom_at": "Γ", "least_direct_gap_eV": 3.8, "least_direct_gap_at": "Γ", "band_gap_with_spin_orbit_eV": 3.75}, "structure": {"cell": {"a": 7.723, "b": 8.936, "c": 10.418, "alpha": 108.5, "beta": 98.66, "gamma": 99.49}, "sites": [["N", "2i", 0.1524, 0.1764, 0.3315], ["N", "2i", 0.1751, 0.7959, 0.9642], ["H", "2i", 0.0149, 0.3677, 0.0004], ["H", "2i", 0.0386, 0.5904, 0.2193], ["H", "2i", 0.0422, 0.9694, 0.6201], ["H", "2i", 0.0476, 0.7633, 0.3976], ["H", "2i", 0.3195, 0.3379, 0.8556], ["H", "2i", 0.3412, 0.3408, 0.2966], ["H", "2i", 0.3515, 0.5651, 0.5116], ["H", "2i", 0.367, 0.7372, 0.6921], ["H", "2i", 0.37, 0.9382, 0.9099], ["H", "2i", 0.3554, 0.1364, 0.6077], ["H", "2i", 0.3857, 0.4255, 0.0403], ["H", "2i", 0.4678, 0.8366, 0.4804], ["H", "2i", 0.4958, 0.2824, 0.9493], ["H", "2i", 0.4737, 0.6812, 0.3277], ["Zn", "2i", 0.1667, 0.9834, 0.1503], ["C", "2i", 0.0421, 0.2679, 0.5394], ["C", "2i", 0.0448, 0.1507, 0.4155], ["C", "2i", 0.0543, 0.5247, 0.8039], ["C", "2i", 0.066, 0.6491, 0.9267], ["C", "2i", 0.1551, 0.422, 0.5801], ["C", "2i", 0.1619, 0.5508, 0.7126], ["C", "2i", 0.2336, 0.1819, 0.9664], ["C", "2i", 0.2587, 0.3241, 0.3687], ["C", "2i", 0.2632, 0.4486, 0.4896], ["C", "2i", 0.2775, 0.7032, 0.7536], ["C", "2i", 0.2799, 0.8206, 0.8785], ["C", "2i", 0.3659, 0.3154, 0.9503], ["C", "2i", 0.3866, 0.883, 0.2942], ["C", "2i", 0.5022, 0.8126, 0.3789], ["O", "2i", 0.1006, 0.1049, 0.8683], ["O", "2i", 0.2172, 0.8286, 0.2658], ["O", "2i", 0.2677, 0.1582, 0.0798], ["O", "2i", 0.4555, 0.9923, 0.2533]], "relaxed_in": "r²SCAN+rVV10", "starting_structure": "a measured one from the Crystallography Open Database"}, "ground_state": {"method": "r²SCAN+rVV10", "program": "dft", "energy_above_hull_meV_per_atom": 161, "band_gap_eV": 2.49, "magnetic_order": "none"}, "notes_on_the_results": {"notes": ["The gap with spin–orbit coupling is HSE06's, less the 0.01 eV that the coupling takes from the gap in r²SCAN on this structure."]}, "run_times": {"this_property": ["HSE06 single point with band energies (70 atoms, 18 k-points, bands at 8 k-points): 66 s on 32 vCPUs (AMD EPYC).", "r²SCAN single point, 2 runs (70 atoms): 11 s (18 k-points) and 24 s (72 k-points) on 16 vCPUs (AMD EPYC).", "r²SCAN single point with band energies, 3 runs (70 atoms, 18 k-points): from 12 s (bands at 15 k-points) to 27 s (bands at 76 k-points) on 16 vCPUs (AMD EPYC), summing to 63 s.", "r²SCAN+SOC single point with band energies (70 atoms, 18 k-points, with a search for the band edges over many further k-points): 40 s on 16 vCPUs (AMD EPYC).", "Together these used 72 vCPU-minutes.", "Of these, the runs added for a study of the band edges with spin–orbit coupling (methods run: r²SCAN, r²SCAN+SOC) used 37 vCPU-minutes.", "A calculation may also rest on runs that weren't added for it."]}}